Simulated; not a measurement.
{"formula": "In3AlO6", "space_group": "R-3", "property": "point defect", "of": {"defect": "In vacancy"}, "method": {"name": "HSE06 supercell at one k-point, with the atoms held where r²SCAN left them after a search in PBEsol, and corrected for its size", "program": "VASP 6.6.1, with our DFT code for the band gap and the permittivities, and pydefect 0.10.1 for the correction", "known_error": "This sort of defect wasn't checked systematically, but donors' levels deeper than 0.1 eV were 0.3 eV from measured ones on average, and anion vacancies' 0.5 eV; it binds localised holes less deeply than our study in r²SCAN, by up to 2 eV in the widest gaps."}, "notes": ["Charges from +3 to −3 were calculated, in a supercell of 80 atoms whose images lie 10.5 Å apart. There, at one mean-value k-point, away from Γ, VASP relaxed 68 defect structures with PBEsol, and then, with r²SCAN, the best at each charge that the defect held. A relaxation stops, often at its first step in the second functional, once it is predicted to gain under 4 meV more in the first or 8 meV in the second, and that gain is counted. One that runs out of steps may have up to 50 meV left. The size correction (after Kumagai and Oba) uses a static permittivity of 10.0 to 11.1 by axis.", "The remaining notes are on the crystal's structure and ground state.", "The gap of an oxide of Zn, Cd, In or tetravalent Sn in r²SCAN is often half the real one."], "caution": "Some of these results are doubtful; see the notes after them.", "structure": {"cell": {"a": 8.851, "c": 10.459}, "sites": [["In", "18f", 0.0422, 0.267, 0.2066], ["Al", "3a", 0, 0, 0], ["Al", "3b", 0, 0, 0.5], ["O", "18f", 0.0246, 0.1979, 0.4031], ["O", "18f", 0.0265, 0.1829, 0.8877]], "relaxed_in": "r²SCAN", "starting_structure": "a calculated one from the Alexandria database"}, "values": {"stable_charges": null, "transition_levels": null}, "ground_state": {"method": "r²SCAN", "program": "our DFT code", "energy_above_hull_meV_per_atom": 25, "magnetic_order": "none"}, "notes_on_the_results": {"notes": ["VASP then ran HSE06 on five of the defect's structures and on the perfect cell, with the atoms held. Those are the states that were stable in r²SCAN or might become so, and the hybrid hasn't tested any other charge. The valence-band top is the perfect cell's highest level, moved by r²SCAN's step from its k-point to the true top, and the gap of 3.3 eV is HSE06's by our DFT code.", "Its levels in HSE06 aren't settled, since not every run finished soundly.", "Counting from the valence-band top, the study from r²SCAN's energies, in the same gap, has (+1/0) at 1.15 eV; (0/−2) unsettled at 1.69 eV; (−2/−3) at 2.17 eV. That study's energy at a charge of −2 isn't plain r²SCAN's, whose self-interaction tends to spread a carrier. The trapped hole's energy is taken from its orbital, as calculated in the same structure without that carrier. Not all of that study's levels are settled.", "These further numbers aren't settled. By HSE06's own states, at +1, 0, −2 and −3, (+1/0) lies 1.20 eV above the valence-band top, the metastable (−2/−3) lies 1.61 eV below the conduction-band bottom and (0/−3) lies 1.44 eV below the conduction-band bottom."]}, "run_times": {"this_property": ["Our DFT code, r²SCAN single point (20 atoms, 54 k-points): 8 s on 4 vCPUs (AMD EPYC).", "Our DFT code, HSE06 single point with band energies (20 atoms, 54 k-points, bands at 2 k-points): 81 s on 16 vCPUs (AMD EPYC).", "Our DFT code, r²SCAN single point with band energies (20 atoms, 81 k-points, bands at 4 k-points): 9 s on 4 vCPUs (AMD EPYC).", "Our DFT code, r²SCAN DFPT Γ-point phonons, permittivity and Born charges with their ground state (20 atoms, 81 k-points, further k-points of its own for the field's response): 68 s on 16 vCPUs (AMD EPYC).", "pydefect, finite-size charge corrections, 86 runs: 2 to 4 s each on 4 vCPUs, summing to 3.2 min.", "Its runs, timed or not, include those on the perfect crystal, and the semilocal search for the defect's structures."]}}